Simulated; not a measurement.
{"formula": "NiTiO3", "space_group": "R-3", "property": "band gap and magnetic moments under pressure", "method": {"name": "r²SCAN+U (U = 2.4 eV on Ni and 1.4 eV on Ti), from cells of slightly less and more volume with the shape and atoms relaxed, at 0 K", "program": "dft", "known_error": "In our tests of r²SCAN on nine mostly stiff crystals without moments, the gap's dE/d ln V was on average 1.0 eV from the measured one and its dE/dP 7 meV per GPa, though a soft crystal's error per GPa can be many times that, and those tests say nothing of a magnet's slopes."}, "notes": ["The remaining notes are on the crystal's structure and ground state.", "In our tests on oxides of divalent Mn or Ni, the gap in r²SCAN with a U was mostly too narrow, by up to 1.8 eV.", "r²SCAN+U can choose the wrong magnetic order, or give one to a crystal that really has none."], "values": {"gap_slope_with_pressure_meV_per_GPa": -5.8, "gap_slope_with_log_volume_eV": 1.15, "least_direct_gap_slope_with_log_volume_eV": 1.21, "log_moment_slope_with_log_volume": 0.06, "hydrostatic_bulk_modulus_GPa": 199}, "structure": {"cell": {"a": 5.042, "c": 13.797}, "sites": [["Ni", "6c", 0, 0, 0.1496], ["Ti", "6c", 0, 0, 0.356], ["O", "18f", 0.0157, 0.7015, 0.2533]], "relaxed_in": "r²SCAN+U (U = 2.4 eV on Ni and 1.4 eV on Ti)", "starting_structure": "a measured one from the Crystallography Open Database"}, "ground_state": {"method": "r²SCAN+U", "program": "dft", "energy_above_hull_meV_per_atom": 0, "band_gap_eV": 3.27, "magnetic_order": "antiferromagnetic"}, "notes_on_the_results": {"notes": ["With 2% less and more volume (steps of 0.02 in ln V), and the shape and atoms relaxed, in the same magnetic order, the pressure changes by +4.16 and −3.80 GPa, which is a bulk modulus of 199 GPa. Each 1% of volume changes a by 0.27% and c by 0.45%.", "The r²SCAN+U gap changes by −25 meV when squeezed and by +21 meV when stretched, so dE/d ln V is 1.15 eV and dE/dP is −5.8 meV per GPa.", "The least direct gap changes by −26 meV when squeezed and by +23 meV when stretched, so its dE/d ln V is 1.21 eV and its dE/dP is −6.1 meV per GPa.", "The integral of the spin density's size, which is 0.40 μB per atom, changes by −0.13% when squeezed and by +0.12% when stretched, so d ln m/d ln V is 0.06."]}, "run_times": {"this_property": ["r²SCAN+U relaxation in a fixed cell, 5 runs (20 atoms, 242 k-points, spin-polarised): from 31 s to 55 s (both of those: 3 steps) on 16 vCPUs, summing to 4.0 min.", "r²SCAN+U single point with band energies, 3 runs (20 atoms, 242 k-points, bands at 37 k-points, spin-polarised): 15 to 28 s each on 16 vCPUs, summing to 62 s.", "Together these used 80 vCPU-minutes."]}}